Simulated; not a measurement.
{"material": "amorphous La₅₉Si₃₀Zr₁₁ oxide", "nominal_atomic_percent": {"La": 21.81, "O": 63.03, "Si": 11.09, "Zr": 4.07}, "how_its_cells_were_made": "The learned potential PET-MAD-S 1.6 cooled 6 melts of about 100 atoms (starting temperature 3700 to 4500 K) at 82 to 98 K/ps, with its pressure corrected to DFT's, to 45% of their starting temperature, and then to 300 K in a few ps. VASP, in r²SCAN+rVV10 without spin, then relaxed each glass's atoms and volume at 0 K. Springs kept the hot anions from pairing. So fast a quench leaves more disorder than a real glass has, and the composition may really crystallise or unmix.", "cells": 6, "density": {"method": "The volume that VASP's r²SCAN+rVV10 gave after the learned potential's quench.", "known_error": "It was 4% from the measured density (root mean square) in 45 oxide glasses and dense films.", "g_per_cm3": 5.25}, "thermal_conductivity": {"method": "Calculated by the harmonic theory of Allen and Feldman, in r²SCAN+rVV10 without spin, by our plane-wave PAW DFT code. That relaxed each cell's atoms again at its volume, to 0.003 eV/Å, and found its force constants by perturbation theory, at 500 eV and Γ. They were interpolated to 4×4×4 wavevectors, with the long-ranged forces of the Born charges. A mode's diffusivity sums its couplings to the others by the heat flux, and we gave that sum's delta function a Gaussian's standard deviation of 0.95 to 1 meV, which is four spacings of the lower half of the modes. The modes have Bose–Einstein statistics, and the structure is frozen at every temperature. Anharmonicity, the long free paths of sound waves, any electrons' heat and a film's interfaces are left out.", "known_error": "It usually reads low, and it failed its check on films. For about 55 bulk oxide glasses at room temperature, it gave a median 0.8 of the measured value, and 0.65 to 1.1 for eight in ten. About a quarter of those were measured as diffusivities, which we multiplied by our own heat capacities. For 19 oxide and nitride films the median was 0.8 too, but that range was 0.5 to 1.6, and it predicted the changes between one laboratory's films no better than assuming none. In–Zn and In–Ga–Zn oxides read 0.45 to 0.75, and no oxide of Hf or Zr could be checked. Other temperatures are nearly unchecked, and the cold values can be much lower still, as Si₃N₄'s was at 100 K.", "numerical_tests": "In tests on three to fourteen oxide cells each, other k-points, a higher cutoff or HSE06 moved the value at 300 K by under 2%. Twice the atoms moved Al₂O₃'s by 2%, and SiO₂'s by −1 ± 8%. VASP's force constants, with our own sum, agreed within 3% in two cells.", "cautions": ["Some of these results are doubtful; see the notes after them."], "at_300_k_w_per_m_k": 0.666, "its_standard_error_over_the_cells": 0.004, "by_cell_at_300_k_w_per_m_k": {"1": 0.675, "2": 0.675, "3": 0.652, "4": 0.663, "5": 0.67, "6": 0.661}, "thermal_diffusivity_at_300_k_mm2_per_s": 0.319, "by_temperature_w_per_m_k": {"100 K": 0.38, "150 K": 0.496, "200 K": 0.575, "250 K": 0.628, "300 K": 0.666, "400 K": 0.713, "500 K": 0.739, "600 K": 0.756}, "notes_on_the_results": {"cautions": ["In cells 2, 4, 5 and 6, some interpolated modes away from Γ are imaginary, and are left out."]}}, "minimum_thermal_conductivity": {"method": "Cahill and Pohl's formula, for comparison, with the speeds of sound from Voigt's averages of VASP's r²SCAN+rVV10 elastic constants. For those a learned potential proposed how the ions follow a strain.", "known_error": "For about 75 oxides and nitrides, the value at 300 K was a median 1.0 times the measured one, and 0.7 to 1.6 for eight in ten. Such cells' Young's moduli average about a fifth under the measured ones, so the speeds are probably a tenth low.", "longitudinal_and_transverse_speeds_km_per_s": [4.7, 2.34], "at_300_k_w_per_m_k": 0.79, "at_high_temperature_w_per_m_k": 0.86}, "thermodynamics": {"method": "Our harmonic sums over the same r²SCAN+rVV10 modes of our DFT code, at constant volume.", "known_error": "They weren't checked against measurements. They leave out anharmonicity, expansion, the glass transition and the configurational entropy.", "heat_capacity_j_per_g_k": {"100 K": 0.187, "150 K": 0.266, "200 K": 0.323, "250 K": 0.366, "300 K": 0.397, "400 K": 0.44, "500 K": 0.466, "600 K": 0.482}, "vibrational_entropy_at_300_k_j_per_k_and_mole_of_atoms": 21.7, "zero_point_energy_mev_per_atom": 69.1}, "vibrations": {"method": "Our sums over the same harmonic r²SCAN+rVV10 modes and Allen–Feldman diffusivities of our DFT code, with the cells pooled. A participation ratio is 1 where all atoms share a mode's energy equally.", "known_error": "They weren't checked against measurements. In four cells of various glasses, VASP's wavenumbers agreed within about 5 cm⁻¹ (root mean square). So small a cell describes the lowest band poorly, and overstates a localised mode's participation ratio.", "columns": ["per cent of the modes", "their mean diffusivity in mm²/s", "per cent of the conductivity at 300 K", "their mean participation ratio at Γ", "per cent of the infrared intensity at Γ, by the Born charges of every cell"], "by_wavenumber_per_cm": {"0 to 100": [12.1, 0.547, 27.2, 0.23, 1.6], "100 to 200": [21.0, 0.344, 28.8, 0.35, 11.4], "200 to 300": [17.3, 0.245, 15.7, 0.38, 17.8], "300 to 400": [12.7, 0.267, 11.2, 0.3, 14.8], "400 to 500": [11.4, 0.289, 9.4, 0.34, 12.2], "500 to 600": [8.6, 0.269, 5.6, 0.31, 7.5], "600 to 700": [2.4, 0.104, 0.5, 0.1, 2.8], "700 to 800": [1.2, 0.052, 0.1, 0.06, 1.8], "800 to 900": [6.0, 0.064, 0.4, 0.09, 12.5], "900 to 1000": [5.9, 0.144, 0.8, 0.11, 13.4], "1000 to 1100": [1.5, 0.147, 0.2, 0.06, 4.2]}}, "dielectric_response": {"method": "Perturbation theory in r²SCAN+rVV10 by our DFT code, on a shifted 2×2×2 mesh, with the ions' part from the harmonic modes at Γ. One soft mode can dominate that part in a cell, so these are medians over every cell.", "known_error": "These weren't themselves checked against measurements. In 356 oxide cells both constants were a median 2% above those of a method in VASP, whose static constant erred by about 25% against measured oxides. That one was 1.6 to 1.8 times too high for five of nine films with much La or Zr, and only 0.4 to 0.6 of the four highest measured constants, those of Nb₂O₅, SrTa₂O₆, LaLuO₃ and a bismuth borate.", "electronic_dielectric_constant": 3.69, "static_dielectric_constant": 18.7, "mean_born_charges_e": {"La": 4.07, "O": -2.28, "Si": 3.21, "Zr": 4.59}}, "run_times": ["r²SCAN+rVV10 relaxation, perturbation theory with a field and Allen–Feldman sums in our DFT code, 6 runs (100 to 103 atoms): 614 to 690 s each on 16 vCPUs (AMD EPYC)."]}